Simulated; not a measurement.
{"formula": "TiCo4Sn", "space_group": "F-43m", "property": "relaxed structure and formation energy", "method": {"name": "r²SCAN", "program": "dft", "known_error": "On magnetic metals in our tests, it missed measured formation enthalpies by 0.08 eV per atom and volumes by 2% on average. Its competing phases and elements may have used any of our builds. Put on one zero, their energies agreed within 0.13 meV per atom in nine of ten, but about one magnetic run in fifty ended in another state."}, "notes": ["A learned potential took the relaxation's first steps, and DFT finished it. No distortion of lower symmetry was looked for, except any that an order of spins or orbitals brings, so the crystal may be unstable against one.", "The values with spin–orbit coupling rest on a further run, with no atom moved and the spins started along c. All the others leave it out.", "The hull is built from a list of measured and predicted phases of these elements, in the same method. Most of those were relaxed by a learned potential and then loosely by DFT, which in a few left the potential's cell as it was.", "In our tests the cohesive energies of 22 transition metals missed by 0.4 eV per atom on average, and a compound carries its elements' errors in proportion.", "The states at the Fermi level are averaged over about 0.1 eV.", "The formation energy is relative to ω-Ti (lower in r²SCAN than its usual form), ferromagnetic fcc Co (lower in r²SCAN than its usual form) and grey Sn.", "Our list of phases has no other structure of this formula, so none was compared.", "r²SCAN puts the magnetic metals Cr, Fe and Co too low in energy beside many of their compounds, so one that has been made can seem unstable, most of all where that element is among its competing phases. In our tests, the formation energies of CoSb, Co₂P, Zr₂Co, HfCo₂, FeGe, FeSi and Cr₃Si lay about 0.1 to 0.2 eV per atom above measured ones, but those of Pt's alloys with Cr or Fe (CrPt₃, FePt, FePt₃ and Fe₃Pt) lay about as far below. r²SCAN puts grey tin, the reference for Sn, about 0.1 eV per atom too far below white tin, the metal (against the real difference in Mehl et al., arXiv:2010.07168). So a metal's formation energy can be about 0.1 eV too high for each Sn atom, as our fit to measured intermetallics also finds, with a wide scatter. That changes its energy above the hull only where elemental Sn is a competing phase.", "r²SCAN can give a metal moments that are too large, or that the real one lacks, and can choose the wrong order."], "structure": {"cell": {"a": 6.805}, "sites": [["Ti", "4a", 0, 0, 0], ["Co", "16e", 0.6258, 0.6258, 0.6258], ["Sn", "4c", 0.25, 0.25, 0.25]], "relaxed_in": "r²SCAN", "before_relaxation": {"source": "a calculated one from the Alexandria database", "space_group": "F-43m", "cell": {"a": 6.769}, "sites": [["Ti", "4a", 0, 0, 0], ["Co", "16e", 0.6252, 0.6252, 0.6252], ["Sn", "4c", 0.25, 0.25, 0.25]]}}, "values": {"formation_energy_eV_per_atom": -0.116, "energy_above_hull_meV_per_atom": 133, "cohesive_energy_eV_per_atom": 4.59, "band_gap_eV": 0.0, "states_at_fermi_level_per_eV_per_atom": 0.91, "unenhanced_sommerfeld_coefficient_mJ_per_K2_per_mol_of_atoms": 2.14, "density_g_per_cm3": 8.48, "volume_Å3_per_atom": 13.13, "magnetic_order": "ferrimagnetic", "kind_of_order_is_decided_in_this_method": true, "net_moment_μB_per_formula_unit": 6.02, "formation_energy_with_spin_orbit_eV_per_atom": -0.116, "band_gap_with_spin_orbit_eV": 0.0, "states_at_fermi_level_with_spin_orbit_per_eV_per_atom": 0.91, "dimensions_of_bonding": 3, "is_polar": false, "nearest_neighbours_Å": {"Co–Co": 2.39, "Co–Sn": 2.82, "Ti–Co": 2.82}, "neighbours": {"Ti": "12 Co at 2.82 Å and 4 Sn at 2.95 Å", "Co": "6 Co (3 at 2.39 and 3 at 2.42 Å), 3 Ti at 2.82 Å and 3 Sn at 2.82 Å [icosahedron]", "Sn": "12 Co at 2.82 Å and 4 Ti at 2.95 Å"}, "lowest_mixture_of_other_formulas": [{"formula": "Co2TiSn", "space_group": "Fm-3m", "share_of_atoms": 0.667, "formation_energy_eV_per_atom": -0.373, "structure_is_from": "the Materials Project"}, {"formula": "Co", "share_of_atoms": 0.333}], "energy_above_that_mixture_meV_per_atom": 133}, "run_times": {"relaxation_and_ground_state": ["The learned potential PET-OMat, first guess at the structure, which DFT may not use (6 atoms): 8 s on 4 vCPUs (AMD EPYC).", "r²SCAN single point (6 atoms, 5×5×5 k-mesh, spin-polarised): 15 s on 4 vCPUs (Intel Xeon).", "r²SCAN relaxation (6 atoms, 8×8×8 k-mesh, spin-polarised, 5 steps): 21 s on 4 vCPUs (Intel Xeon).", "r²SCAN relaxation, 3 runs (spin-polarised): from 10 s (12 atoms, 256 k-points, 6 steps) to 27 s (6 atoms, 8×8×8 k-mesh, 6 steps) on 16 vCPUs, summing to 59 s.", "r²SCAN single point, 12 runs: from 7 s (6 atoms, 8×8×8 k-mesh, light settings) to 49 s (12 atoms, 256 k-points, spin-polarised, light settings) on 4 vCPUs (Intel Xeon), summing to 4.8 min.", "r²SCAN single point, 2 runs (12 atoms, spin-polarised): 7 s (256 k-points, light settings) and 24 s (578 k-points) on 16 vCPUs.", "r²SCAN single point with band energies (6 atoms, 10×10×10 k-mesh, bands at 108 k-points, spin-polarised): 28 s on 4 vCPUs (Intel Xeon).", "r²SCAN single point with density of states (6 atoms, 6×6×6 k-mesh, 12×12×12 k-mesh for the density of states, spin-polarised): 21 s on 4 vCPUs (Intel Xeon).", "r²SCAN+SOC single point with density of states (6 atoms, 6×6×6 k-mesh, 12×12×12 k-mesh for the density of states): 39 s on 16 vCPUs (Intel Xeon).", "Together these used 60 vCPU-minutes."]}}